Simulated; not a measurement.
{"film": "amorphous As₂Se₃", "guest": "Sb", "charge": "+1", "method": "Plane-wave PAW DFT in our DFT code, at Γ, in fixed periodic cells with one added atom of the guest. Many starts were proposed by a learned potential, and r²SCAN found every structure here, with a cutoff of 330 eV, coarse grids and a held total spin. Energies are single points at those structures, with a free spin and the program's search for lower electronic states, in r²SCAN, r²SCAN+rVV10 and PBEsol at 570 eV, and in HSE06 and DD-PBE0 at 510 eV. (The cutoffs are smooth, and the program's warnings quote their upper ends, 10% higher.) Another method may prefer another site, spin or path than r²SCAN's. DD-PBE0 is PBE0 with 1/ε∞ of exact exchange, here 0.13. A full shell with a wide gap was tested for a magnetic state only in r²SCAN. There is no spin–orbit coupling, and no thermal or zero-point term. A cell's highest filled and lowest empty Kohn–Sham levels are given where they lie at the guest, shifted for its images, which can put them outside the gap.", "cells": "The film is modelled by 6 periodic cells, with no surface, which were chosen from 10 for a low energy and a wide gap. First a learned NEP potential quenched them from the melt at a median rate of about 0.5 K/ps under 0.3 GPa, and the learned PET-MAD-S 1.6 annealed those. r²SCAN, in an earlier build of our DFT code, then aged each by keeping whichever of over 100 local disturbances lowered it, and r²SCAN+rVV10 relaxed it to zero stress. This record uses 2 of them.", "check_against_measurements": "r²SCAN's barriers of Ag⁺ and Au⁺ are 33% and 23% under tracers' 0.89 and 1.15 eV in bulk glass (Süptitz and Willert, phys. stat. sol. (a), 1975). In the method's main check, which it missed, singly charged ions' barriers in SiO₂ and As₂Se₃ were about a quarter too low.", "known_errors": "Cells' barriers scatter by a median 21% of their mean. A missed chain leaves a barrier too high, and a missed site too low. Searched twice as hard from another seed, 11 barriers under 2.8 eV moved by a mean of 7% (37% at worst). Higher ones are usually too high: 11 moved by a mean of 12% (39% at worst), mostly downwards. The RPA, at r²SCAN's structures, differed from 113 full shells' barriers by a mean of 4%, and VASP's r²SCAN from 14 barriers by 1%. In cells four times as large, 9 barriers at charge +1 moved by a mean of 1.4%, and 3 other saddles weren't found again. Real films have rarer and deeper traps, and other defects, than a few small cells do.", "film_alone": {"atoms_in_a_cell": {"As": 42, "Se": 63}, "density_g_per_cm3": 4.47, "r²SCAN_permittivity_at_Γ_as_a_median_of_three_cells": {"static": 10.57, "optical": 7.47}, "gap_at_Γ_eV": {"r²SCAN": 1.52, "r²SCAN+rVV10": 1.5, "PBEsol": 1.23, "HSE06": 2.0, "DD-PBE0": 2.0}, "flaws_summed_over_these_cells": {"As with 4 bonds": 1, "Se with 3 bonds": 2, "Se with 1 bonds": 1}}, "definitions": "A cell's barrier is the highest top on the lowest chain of hops found that takes the guest from its lowest site to a site at least 10 Å away, and counts from the lowest site. The search, in r²SCAN, pulled the guest from the low sites in many directions, ran elastic bands between some of them, converged the saddles that mattered, and relaxed to both sides of each. The other methods were run only at the first site and r²SCAN's one or two highest tops, so they can miss their own highest. It's that atom's own barrier, with no field and no other defect. The charge is the whole cell's, and the barrier has no correction for its images. The film's strain energy is that of its atoms as they stand, with the guest taken away, over the untouched film. Its lasting change compares the last site with the first, each emptied and relaxed. Two of the film's atoms count as bonded up to 0.33 Å over their covalent radii's sum, unless both are Si, Ge, B or P and they share two or more N, O or C neighbours. A bond is listed as broken or made only if their distance also changes by over 0.5 Å, and a metal's contacts with metals, Si or Ge aren't listed.", "this_charge's_mean_energy_over_the_stablest_at_mid-gap_eV": {"r²SCAN": 0.0, "HSE06": 0.0}, "methods_spread_percent_of_r²SCAN's": 33, "methods_agree_on_the_cells'_order": true, "rates": {"about": "log₁₀ of the rate a second of such a move, from each method's mean barrier, with an assumed prefactor of 10¹³ a second, no field, and the film and the charge unchanged. An error of 0.2 eV is 1.5 powers of ten at 400 °C.", "100 °C": {"r²SCAN": -14.7, "r²SCAN+rVV10": -14.3, "PBEsol": -7.1, "HSE06": -16.3, "DD-PBE0": -13.7, "r²SCAN's_slowest_and_fastest_cells": [-16.9, -12.6]}, "400 °C": {"r²SCAN": -2.3, "r²SCAN+rVV10": -2.1, "PBEsol": 1.8, "HSE06": -3.2, "DD-PBE0": -1.8, "r²SCAN's_slowest_and_fastest_cells": [-3.6, -1.2]}}, "by_cell": {"cell 1": {"search": "8 paths that a learned potential proposed, 121 pulls (36 of them drawing together atoms of the film that had lost a bond) and 8 bands met 147 sites and 31 converged saddles, in 9,237 force calls, of which the last 3,811 gained little or nothing.", "r²SCAN": {"lowest_site": {"film's_bonds_changed": {"broken": {"Se–Se": 1}}, "neighbours_Å": "Se 2.57, Se 2.58, Se 2.89", "guest's_Bader_charge_e": 0.97, "cell's_moment_μB": 0, "film's_strain_energy_eV": 2.0, "atoms_within_3.6_Å_of_the_guest_xyz": "Se -0.28 2.26 1.20; Se 2.56 -0.17 0.32; Se 0.70 1.13 -2.57; Se 0.08 -2.79 1.76; Se 0.92 -2.37 -2.13; Se -2.76 -0.24 2.14"}, "highest_top": {"distance_from_the_lowest_site_Å": 6.2, "film's_bonds_changed_since_then": {"broken": {"As–Se": 1}, "made": {"Se–Se": 1}}, "neighbours_Å": "Se 2.63, Se 2.74, Se 2.88", "guest's_Bader_charge_e": 0.57, "cell's_moment_μB": 0, "highest_filled_level": {"over_the_film's_valence_edge_eV": 0.19, "share_on_the_guest": 0.37}, "film's_strain_energy_eV": 1.41, "atoms_within_3.6_Å_of_the_guest_xyz": "Se 2.52 -0.42 0.62; Se 0.46 -0.71 -2.61; Se -0.31 0.21 2.86; As -2.60 -0.35 2.03; As -0.20 -3.20 -0.88; Se -2.52 1.20 -2.24"}, "hops": [{"top_eV": 1.57, "neighbours_at_the_top_Å": "Se 2.60, As 2.71, Se 2.77, Se 2.78", "next_site_eV": 0.69, "neighbours_there_Å": "Se 2.60, As 2.71, Se 2.79, Se 3.10", "guest_moves_Å": 5.2, "film's_largest_move_Å": 1.3, "lesser_sites_passed": 3}, {"top_eV": 1.89, "neighbours_at_the_top_Å": "Se 2.63, Se 2.74, Se 2.88", "next_site_eV": 0.39, "neighbours_there_Å": "Se 2.61, Se 2.62, As 2.67", "guest_moves_Å": 3.8, "film's_largest_move_Å": 2.6, "lesser_sites_passed": 1}, {"top_eV": 1.57, "neighbours_at_the_top_Å": "Se 2.60, Se 2.73, Se 2.90", "next_site_eV": 0.99, "neighbours_there_Å": "Se 2.66, Se 2.73, As 2.79, Se 3.09", "guest_moves_Å": 2.9, "film's_largest_move_Å": 2.6, "lesser_sites_passed": 1}, {"top_eV": 1.31, "neighbours_at_the_top_Å": "Se 2.70, Se 2.79, As 3.02, Se 3.02, As 3.06, Se 3.08, Se 3.09", "next_site_eV": 0.38, "neighbours_there_Å": "Se 2.56, Se 2.61, Se 2.75", "guest_moves_Å": 0.3, "film's_largest_move_Å": 1.2}, {"top_eV": 1.67, "neighbours_at_the_top_Å": "Se 2.64, Se 2.70, Se 3.16, Se 3.17", "next_site_eV": 0.66, "neighbours_there_Å": "Se 2.59, Se 2.73, As 3.02, As 3.10", "guest_moves_Å": 2.9, "film's_largest_move_Å": 1.2, "lesser_sites_passed": 2}, {"top_eV": 1.27, "neighbours_at_the_top_Å": "Se 2.54, Se 2.76, As 3.10", "next_site_eV": 0.74, "neighbours_there_Å": "Se 2.58, Se 2.68, As 2.73", "guest_moves_Å": 2.3, "film's_largest_move_Å": 1.2}], "film's_bonds_changed_at_the_end": {"broken": {"As–Se": 1}, "made": {"Se–Se": 1}}, "lasting_change_in_the_film_eV": 0.04}}, "cell 2": {"search": "97 pulls and 5 bands met 123 sites and 8 converged saddles, in 5,678 force calls, of which the last 4,273 gained little or nothing.", "r²SCAN": {"lowest_site": {"film's_bonds_changed": {"broken": {"As–Se": 2, "Se–Se": 1}, "made": {"As–Se": 2}}, "neighbours_Å": "Se 2.59, Se 2.60, Se 2.65", "guest's_Bader_charge_e": 0.94, "cell's_moment_μB": 0, "film's_strain_energy_eV": 2.06, "atoms_within_3.6_Å_of_the_guest_xyz": "Se 1.37 1.85 1.18; Se -0.64 1.55 -1.99; Se -2.05 0.42 1.62; Se 3.04 -0.73 -1.19; Se 2.08 -1.71 2.26"}, "highest_top": {"distance_from_the_lowest_site_Å": 3.4, "film's_bonds_changed_since_then": {"broken": {"As–Se": 3}, "made": {"As–Se": 5}}, "neighbours_Å": "Se 2.65, Se 2.74, Se 2.82, Se 2.89, Se 3.14", "guest's_Bader_charge_e": 0.97, "cell's_moment_μB": 0, "film's_strain_energy_eV": 2.86, "atoms_within_3.6_Å_of_the_guest_xyz": "Se 0.71 -1.21 2.25; Se -2.25 -1.54 -0.30; Se -2.17 1.51 0.96; Se -1.06 0.76 -2.58; Se 2.34 -0.50 -2.04; Se 1.49 2.96 -0.18; As -3.02 0.63 -1.25; As -2.93 -0.67 1.97"}, "hops": [{"top_eV": 1.6, "neighbours_at_the_top_Å": "Se 2.58, Se 2.77, Se 2.83, Se 3.14, Se 3.15", "next_site_eV": 1.43, "neighbours_there_Å": "Se 2.58, Se 2.71, Se 2.80, Se 2.90, Se 3.05", "guest_moves_Å": 3.1, "film's_largest_move_Å": 1.3, "lesser_sites_passed": 3}, {"top_is": "the highest point of a pull or a band, as no saddle converged", "neighbours_at_the_top_Å": "Se 2.65, Se 2.74, Se 2.82, Se 2.89, Se 3.14", "next_site_eV": 0.71, "neighbours_there_Å": "Se 2.58, Se 2.67, Se 2.73, Se 3.17", "guest_moves_Å": 1.5, "film's_largest_move_Å": 1.8}, {"top_eV": 1.65, "neighbours_at_the_top_Å": "Se 2.57, Se 2.66, Se 2.83", "next_site_eV": 0.65, "neighbours_there_Å": "Se 2.58, Se 2.62, Se 2.63", "guest_moves_Å": 2.4, "film's_largest_move_Å": 1.3, "lesser_sites_passed": 1}, {"top_eV": 1.17, "neighbours_at_the_top_Å": "Se 2.60, Se 2.64, Se 2.97, As 3.06, As 3.16", "next_site_eV": 0.76, "neighbours_there_Å": "Se 2.56, Se 2.59, As 2.80", "guest_moves_Å": 2.4, "film's_largest_move_Å": 1.4, "lesser_sites_passed": 2}, {"top_eV": 0.95, "neighbours_at_the_top_Å": "Se 2.60, Se 2.60, As 2.87, Se 3.07", "next_site_eV": 0.71, "neighbours_there_Å": "Se 2.62, Se 2.66, Se 2.68, Se 3.15", "guest_moves_Å": 1.3, "film's_largest_move_Å": 1.4}, {"top_eV": 1.6, "neighbours_at_the_top_Å": "Se 2.58, Se 2.64, Se 2.89", "next_site_eV": 1.33, "neighbours_there_Å": "Se 2.65, Se 2.65, Se 2.70", "guest_moves_Å": 1.8, "film's_largest_move_Å": 1.5}], "film's_bonds_changed_at_the_end": {"broken": {"As–Se": 7}, "made": {"As–Se": 7}}, "lasting_change_in_the_film_eV": 1.3}}}, "doubts": ["Some of these results are doubtful; see the notes after them."], "notes_on_the_results": {"doubts": ["The highest top in cell 2 is the highest point of a pull or a band, as no saddle converged, so it's rough, and more often too high than too low.", "At the lowest site in cell 2, the guest binds to or undoes a flaw of the cell's own (Se with 1 bonds), which may hold some of the charge, and may be rarer in a real film.", "In cell 2 the guest leaves the film damaged, so a lower way probably exists, which may be a collective one."]}, "run_times": ["further relaxations at one charge, in r²SCAN at the searches' cutoff, in our DFT code, 2 runs (106 atoms): 133 s each on one H100.", "a stretch of the search for hops, in r²SCAN at the searches' cutoff, in our DFT code, 3 runs (106 atoms): 378 to 636 s each on one H100.", "searches for saddles and their ends with a learned potential, and not DFT, 2 runs (106 atoms): 627 to 700 s each on one shared H100.", "saddles from proposed paths, in r²SCAN at the searches' cutoff, in our DFT code (106 atoms): 240 s on one H100.", "bands that could complete a lower chain, in r²SCAN at the searches' cutoff, in our DFT code (106 atoms): 71 s on one H100.", "single points in r²SCAN, with the search for lower states, in our DFT code, 8 runs (105 to 106 atoms): 262 to 2,759 s each on 8 vCPUs (AMD EPYC 9755).", "single points in r²SCAN, then r²SCAN+rVV10, then PBEsol, with the search for lower states, in our DFT code, 4 runs (106 atoms): 504 to 780 s each on 8 vCPUs (AMD EPYC 9755).", "single points in HSE06, then DD-PBE0, with the search for lower states, in our DFT code, 4 runs (106 atoms): 46 to 66 s each on one H100.", "relaxations of the film with the guest taken out, in r²SCAN at the searches' cutoff, in our DFT code, 2 runs (105 atoms): 510 to 644 s each on 4 vCPUs (AMD EPYC 9755)."]}